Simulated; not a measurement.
{"formula": "BaAu2SnTe4", "space_group": "I222", "property": "Pockels effect", "method": {"name": "r²SCAN perturbation theory for χ⁽²⁾, the Raman tensors and the Born charges, and r²SCAN+rVV10 finite displacements for the vibrations at Γ, in a clamped cell at 0 K and at low optical frequency", "program": "The DFT code, with our own scripts for combining those by Veithen, Gonze and Ghosez's formula", "known_error": "The error of these figures isn't known, since our tests against measurement counted no such run."}, "notes": ["The values leave out spin–orbit coupling.", "The remaining notes are on the crystal's structure and ground state.", "The ground state's two gaps alone don't show whether spin–orbit coupling has inverted the bands.", "Without spin–orbit coupling, a narrow gap in r²SCAN+rVV10 of a compound of Sb, Te, Hg or Tl can be too wide as well as too narrow."], "values": {"largest_r_pm_per_V": null, "largest_n3r_pm_per_V": null, "largest_n3r_over_the_permittivity_along_the_field_pm_per_V": null}, "structure": {"cell": {"a": 7.363, "b": 8.464, "c": 8.786}, "sites": [["Ba", "2a", 0, 0, 0], ["Au", "4j", 0, 0.5, 0.167], ["Sn", "2c", 0, 0, 0.5], ["Te", "8k", 0.2199, 0.1892, 0.3184]], "relaxed_in": "r²SCAN+rVV10", "starting_structure": "a calculated one from the Alexandria database"}, "ground_state": {"method": "r²SCAN+rVV10", "program": "dft", "energy_above_hull_meV_per_atom": 37, "magnetic_order": "none"}, "notes_on_the_results": {"notes": ["This run failed a check, so its figures are only in these notes, as calculated, and aren't given as values. In r²SCAN+rVV10 the gap is only 0.09 eV, under our limit of 0.3 eV, below which a response of third order may be far off. In r²SCAN+rVV10 the least direct gap is only 0.09 eV, under our limit of 0.7 eV, below which a response of third order depends strongly on the gap, and may not be converged. In r²SCAN+rVV10 the gap is only 0.09 eV, under our limit of 0.1 eV, below which the response to a field may not be converged. The polar vibrations' springs are so weak, above all that of the one at 17 cm⁻¹, that an error of 0.06 eV/Å² in the force constants could change the result by more than a quarter. That vibration's kinetic energy is 34% Au, 32% Te and 30% Ba.", "The electrons' response keeps r²SCAN's own gap, which is about 0.1 eV on its k-mesh, though a mesh can miss the band edges. The cell is clamped, as above its acoustic resonances, so the part that a piezoelectric strain adds is left out.", "r in pm/V, with its electrons' and its ions' parts in brackets, and x, y and z along a, b and c: r₅₂ = −1.66 (−2.17, +0.51), r₆₃ = −1.52 (−1.91, +0.39), r₄₁ = +0.17 (−2.78, +2.95), and symmetry gives the rest.", "The largest coefficient for any polarisation of the light and direction of the field is 1.66 pm/V, for light polarised at θ = 45° from z and φ = 0° from x, and a field along b. The clamped permittivity along that field is 18.0.", "Of that coefficient, taken as positive, the electrons give +2.17 pm/V and the ions −0.51. The ions' largest parts come from the vibrations at 17 cm⁻¹ (+1.74 pm/V, with its kinetic energy 34% on Au, 32% on Te and 30% on Ba), 49 cm⁻¹ (−1.33 pm/V, with 67% on Au and 30% on Te) and 90 cm⁻¹ (−0.99 pm/V, with 58% on Te and 41% on Ba). An assumed error of 0.06 eV/Å² in the force constants could change the largest r by about 0.73 pm/V.", "The electrons' refractive index n at low frequency is 3.462 for light polarised along a, 3.061 along b and 2.866 along c. A field E changes the refractive index n by −n³rE/2.", "The product n³r reaches 52.7 pm/V, for light polarised at θ = 72° from z and φ = 36° from x, and a field at θ = 31° from z and φ = 94° from x. There n is 3.260 and r is 1.52 pm/V, of which the electrons give +1.89 pm/V and the ions −0.37. The ions' largest parts come from the vibrations at 106 cm⁻¹ (−0.58 pm/V, with its kinetic energy 51% on Te and 46% on Ba) and 38 cm⁻¹ (+0.47 pm/V, with 64% on Au, 18% on Te and 14% on Ba). An assumed error of 0.06 eV/Å² in the force constants could change the r in the largest n³r by about 0.23 pm/V.", "The ratio of n³r to the clamped permittivity along the field reaches 4.80 pm/V, for light polarised at θ = 90° from z and φ = 40° from x, and a field along c. There n is 3.280, the clamped permittivity is 11.0, and r is 1.49 pm/V, of which the electrons give +1.87 pm/V and the ions −0.38. The ions' largest parts come from the vibrations at 106 cm⁻¹ (−0.78 pm/V, with its kinetic energy 51% on Te and 46% on Ba) and 38 cm⁻¹ (+0.63 pm/V, with 64% on Au, 18% on Te and 14% on Ba)."]}, "run_times": {"this_property": ["r²SCAN DFPT Raman tensors and χ⁽²⁾ with their ground state (8 atoms, 4×4×4 k-mesh, 7×7×7 k-mesh for the density and further k-points of its own for the field's response): 38 min on 16 vCPUs (Intel Xeon).", "r²SCAN+rVV10 finite-difference Γ-point phonons with their ground state, 2 runs (8 atoms): 1.7 min (144 k-points) and 5.3 min (576 k-points) on 16 vCPUs (AMD EPYC).", "r²SCAN DFPT permittivity and Born charges with their ground state (8 atoms, 144 k-points, further k-points of its own for the field's response): 1.9 min on 16 vCPUs (AMD EPYC).", "Together these used 12 vCPU-hours."]}}